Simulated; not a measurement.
{"formula": "KTl2RhCl6", "space_group": "P2_1/c", "property": "electric field gradients and quadrupole couplings", "method": {"name": "r²SCAN+rVV10", "program": "dft", "known_error": "In our tests on 74 crystals, 83 quadrupole couplings of various elements lay typically 10% from the measured ones, and within 25% four times in five, though small ones can be far off."}, "notes": ["The gradients are for atoms at rest. Vzz is the tensor's principal value of largest size. A coupling is the size of eQVzz/h, for the isotope's tabulated quadrupole moment Q (Stone, IAEA, INDC(NDS)-0833, 2021). A site's number counts its element's sites in the structure's order.", "Spin–orbit coupling is left out, which can move the gradients at and beside Tl. In our tests it moved some heavy elements' by next to nothing, and Bi's in Bi₂Se₃ by over half.", "We haven't compared a gradient at Tl with measurement, so the known error doesn't cover it.", "The remaining notes are on the crystal's structure and ground state.", "In our tests on compounds of Rh, Ir, Pd, Pt or Au with oxygen or a halogen, the gap in r²SCAN+rVV10 was typically 30 to 50% narrower than HSE06's, which may itself be too wide."], "values": {"sites": {"K": {"Vzz_1e21_V_per_m2": 1.0, "asymmetry": 0.51, "isotope": "39K", "quadrupole_coupling_size_MHz": 1.46, "highest_NQR_line_MHz": 0.76}, "Tl": {"Vzz_1e21_V_per_m2": -3.18, "asymmetry": 0.21}, "Rh": {"Vzz_1e21_V_per_m2": -0.79, "asymmetry": 0.1}, "Cl1": {"Vzz_1e21_V_per_m2": 17.4, "asymmetry": 0.12, "Vzz_axis": "towards a neighbouring Rh", "isotope": "35Cl", "quadrupole_coupling_size_MHz": 34.3, "highest_NQR_line_MHz": 17.2}, "Cl2": {"Vzz_1e21_V_per_m2": 18.4, "asymmetry": 0.14, "Vzz_axis": "towards a neighbouring Rh", "isotope": "35Cl", "quadrupole_coupling_size_MHz": 36.4, "highest_NQR_line_MHz": 18.2}, "Cl3": {"Vzz_1e21_V_per_m2": 17.2, "asymmetry": 0.19, "Vzz_axis": "towards a neighbouring Rh", "isotope": "35Cl", "quadrupole_coupling_size_MHz": 33.9, "highest_NQR_line_MHz": 17.0}}}, "structure": {"cell": {"a": 6.766, "b": 7.785, "c": 12.154, "beta": 121.99}, "sites": [["K", "2a", 0, 0, 0], ["Tl", "4e", 0.2121, 0.0768, 0.7504], ["Rh", "2d", 0.5, 0, 0.5], ["Cl", "4e", 0.1765, 0.1539, 0.471], ["Cl", "4e", 0.2947, 0.739, 0.4504], ["Cl", "4e", 0.3705, 0.0346, 0.2801]], "relaxed_in": "r²SCAN+rVV10", "starting_structure": "a calculated one from the Alexandria database"}, "ground_state": {"method": "r²SCAN+rVV10", "program": "dft", "energy_above_hull_meV_per_atom": 33, "magnetic_order": "none"}, "notes_on_the_results": {"notes": ["By Löwdin's projections, Cl1's p orbital along the axis of Vzz holds 1.63 electrons, and the two across it 1.90 each on average; Cl2's p orbital along the axis of Vzz holds 1.62 electrons, and the two across it 1.91 each on average; Cl3's p orbital along the axis of Vzz holds 1.63 electrons, and the two across it 1.90 each on average. These counts move charge from anions to cations, so they compare only between sites with like neighbours, and to about 0.03 electron. In our tests such counts followed large changes of a gradient, but not always those of about 10%."]}, "run_times": {"this_property": ["r²SCAN+rVV10 single point with electric field gradients (20 atoms, 72 k-points): 21 s on 16 vCPUs (Intel Xeon).", "r²SCAN+rVV10 single point (20 atoms, 72 k-points): 27 s on 16 vCPUs (Intel Xeon).", "Together these used 13 vCPU-minutes."]}}